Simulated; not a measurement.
{"formula": "AgCu3O2", "space_group": "R-3m", "property": "point defect", "of": {"defect": "interstitial Cu"}, "method": {"name": "HSE06 supercell at one k-point, with the atoms held where r²SCAN left them after a search in PBEsol, and corrected for its size", "program": "VASP 6.6.1, with our DFT code for the band gap and the permittivities, and pydefect 0.10.1 for the correction"}, "notes": ["Charges from +3 to −1 were calculated, in a supercell of 54 atoms whose images lie 9.8 Å apart. There, at one mean-value k-point, away from Γ, VASP relaxed ten defect structures with PBEsol, and then, with r²SCAN, the best at each charge that the defect held. A relaxation stops, often at its first step in the second functional, once it is predicted to gain under 4 meV more in the first or 8 meV in the second, and that gain is counted. One that runs out of steps may have up to 50 meV left. The size correction (after Kumagai and Oba) uses a static permittivity of 7.6 to 10.5 by axis.", "Where Cu has a partly filled d or f shell, its levels are less sure, since its structures and spins come from semilocal functionals, and a hybrid too can misplace such a shell.", "Each charge's spin was chosen at a k-point that splits degenerate levels, and in PBEsol unless another came close there, so a higher one may be the true one. Only its likeliest places were calculated, so a lower one may have been missed. Only the nearest neighbours are listed, so longer bonds may be left out.", "The remaining notes are on the crystal's structure and ground state.", "r²SCAN binds monovalent Cu in oxides too weakly against divalent Cu and the metal, by about 0.1 eV for each Cu atom in our test against measurement. So it makes Cu₂O unstable against CuO and Cu, though the real one is stable.", "r²SCAN puts Cu's and Ag's filled d levels too high, so such a compound's gap is typically 0.8 to 1.5 eV too narrow, and can close."], "caution": "Some of these results are doubtful; see the notes after them.", "values": {"host_band_gap_eV": 1.95, "stable_charges": [1, 0], "further_charges_may_be_stable": true, "transition_levels": [{"charges": "+1/0", "above_valence_band_eV": 1.59, "below_conduction_band_eV": 0.36}]}, "structure": {"cell": {"a": 5.671, "c": 9.123}, "sites": [["Ag", "3a", 0, 0, 0], ["Cu", "9e", 0.5, 0, 0], ["O", "6c", 0, 0, 0.2457]], "relaxed_in": "r²SCAN", "starting_structure": "a calculated one from the Open Quantum Materials Database"}, "ground_state": {"method": "r²SCAN", "program": "our DFT code", "energy_above_hull_meV_per_atom": 77, "magnetic_order": "none"}, "notes_on_the_results": {"notes": ["VASP then ran HSE06 on three of the defect's structures and on the perfect cell, with the atoms held. Those are the states that were stable in r²SCAN or might become so, with any other spin that lay lowest in PBEsol but that neither of the two could hold, and the hybrid hasn't tested any other charge. The valence-band top is the perfect cell's highest level, moved by r²SCAN's step from its k-point to the true top, and the gap of 1.9 eV is HSE06's by our DFT code.", "A charge of −1 isn't counted, since its last carriers may belong to the host, and stay near the defect only in so small a cell. But it may be a real state of the defect.", "As the Fermi level rises through the gap, the defect's charge seems to go from +1 to 0, then −1. (+1/0) lies 1.59 eV above the valence-band top and 0.36 eV below the conduction-band bottom. (0/−1) isn't settled, and came out 1.93 eV above the valence-band top and 0.02 eV below the conduction-band bottom.", "Counting from the valence-band top, the study from r²SCAN's energies, in the same gap, has (+1/0) at 1.32 eV.", "At a charge of +1, it has 2 O at 1.87 Å. At a charge of 0, with one unpaired electron, it has 6 Cu at 2.42 to 2.46 Å and 2 O at 2.76 Å. At a charge of −1, it has 6 Cu at 2.43 to 2.49 Å and 2 O at 2.82 Å.", "The remaining notes are on the crystal's structure and ground state.", "The crystal's relaxation moved far from the starting structure."], "on_the_method": {"known_error": "This sort of defect wasn't checked systematically, but donors' levels deeper than 0.1 eV were 0.3 eV from measured ones on average, and anion vacancies' 0.5 eV."}}, "run_times": {"this_property": ["Our DFT code, r²SCAN single point (6 atoms, 5×5×5 k-mesh): 5 s on 4 vCPUs (Intel Xeon).", "Our DFT code, HSE06 single point with band energies (6 atoms, 175 k-points, bands at 4 k-points): 43 s on 16 vCPUs (AMD EPYC).", "Our DFT code, r²SCAN single point with band energies (6 atoms, 200 k-points, bands at 4 k-points): 5 s on 4 vCPUs (Intel Xeon).", "Our DFT code, r²SCAN DFPT Γ-point phonons, permittivity and Born charges with their ground state (6 atoms, 7×7×7 k-mesh, further k-points of its own for the field's response): 22 s on 16 vCPUs (AMD EPYC).", "pydefect, finite-size charge corrections, 12 runs: 2 s each on 4 vCPUs, summing to 24 s.", "Its runs, timed or not, include those on the perfect crystal, and the semilocal search for the defect's structures."]}}